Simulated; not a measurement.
{"formula": "Ba4SI4", "space_group": "C2/m", "property": "relaxed structure and formation energy", "method": {"name": "r²SCAN+rVV10", "program": "our DFT code"}, "notes": ["A learned potential took the relaxation's first steps, and DFT finished it. No distortion of lower symmetry was looked for, except any that an order of spins or orbitals brings, so the crystal may be unstable against one.", "The values with spin–orbit coupling rest on a further run, with no atom moved. All the others leave it out. In our tests on six compounds, our DFT code and VASP differed by 0.01 eV per atom on average in the coupling's effect on the formation energy.", "The hull is built from a list of measured and predicted phases of these elements, in the same method. Most of those were relaxed by a learned potential and then loosely by DFT, which in a few left the potential's cell as it was.", "The states at the Fermi level are averaged over about 0.1 eV.", "A label such as Ba1 counts that element's sites, in the structure's order.", "The formation energy is relative to bcc Ba, orthorhombic S₈ and solid I₂.", "Our list of phases has no other structure of this formula, so none was compared."], "structure": {"cell": {"a": 15.642, "b": 4.739, "c": 11.693, "beta": 119.9}, "sites": [["Ba", "4i", 0.185, 0, 0.282], ["Ba", "4i", 0.4097, 0, 0.0838], ["S", "2a", 0, 0, 0], ["I", "4i", 0.1854, 0, 0.7864], ["I", "4i", 0.4042, 0, 0.5886]], "relaxed_in": "r²SCAN+rVV10", "before_relaxation": {"source": "a calculated one from the Alexandria database", "space_group": "C2/m", "cell": {"a": 16.069, "b": 4.803, "c": 12.057, "beta": 120.56}, "sites": [["Ba", "4i", 0.1868, 0, 0.2763], ["Ba", "4i", 0.4136, 0, 0.0838], ["S", "2a", 0, 0, 0], ["I", "4i", 0.1872, 0, 0.7948], ["I", "4i", 0.3977, 0, 0.5947]]}}, "values": {"formation_energy_eV_per_atom": -1.927, "energy_above_hull_meV_per_atom": 32, "cohesive_energy_eV_per_atom": 3.9, "band_gap_eV": 0.0, "states_at_fermi_level_per_eV_per_atom": 0.52, "unenhanced_sommerfeld_coefficient_mJ_per_K2_per_mol_of_atoms": 1.23, "density_g_per_cm3": 4.81, "volume_Å3_per_atom": 41.74, "magnetic_order": "none", "formation_energy_with_spin_orbit_eV_per_atom": -1.915, "band_gap_with_spin_orbit_eV": 0.0, "states_at_fermi_level_with_spin_orbit_per_eV_per_atom": 0.52, "dimensions_of_bonding": 3, "is_polar": false, "nearest_neighbours_Å": {"Ba–S": 3.12, "Ba–I": 3.46}, "neighbours": {"Ba1": "1 S at 3.12 Å and 5 I (4 at 3.46 and 1 at 3.51 Å) [BaSI₅ octahedron, angles 81 to 96°]", "Ba2": "2 S at 3.15 Å and 4 I (1 at 3.47, 1 at 3.50 and 2 at 3.52 Å) [BaS₂I₄ octahedron, angles 80 to 97°]", "S": "6 Ba (2 at 3.12 and 4 at 3.15 Å)", "I1": "5 Ba (2 at 3.46, 1 at 3.50 and 2 at 3.52 Å)", "I2": "4 Ba (2 at 3.46, 1 at 3.47 and 1 at 3.51 Å)"}, "lowest_mixture_of_other_formulas": [{"formula": "BaI2", "space_group": "Pnma", "share_of_atoms": 0.5, "formation_energy_eV_per_atom": -2.096, "structure_is_from": "the Materials Project"}, {"formula": "Ba2SI", "space_group": "R-3m", "share_of_atoms": 0.444, "formation_energy_eV_per_atom": -2.049, "structure_is_from": "Alexandria"}, {"formula": "Ba", "share_of_atoms": 0.056}], "energy_above_that_mixture_meV_per_atom": 32}, "notes_on_the_results": {"notes": ["Through its 1 S and 5 I, Ba1 shares edges with 9 Ba, and corners with 4 Ba (Ba–S/I–Ba 169 to 180°). Through its 2 S and 4 I, Ba2 shares edges with 10 Ba, and corners with 5 Ba (Ba–S/I–Ba 169 to 180°).", "The relaxed crystal is itself among the listed phases, one from Alexandria.", "No lower state came from starting with parallel or opposed spins. The first, coarse run had moments, which died in the relaxation."], "on_the_method": {"known_error": "On compounds with a large volume per atom in our tests, it missed measured formation enthalpies by 0.06 eV per atom and volumes by 1.7% on average. Its competing phases and elements may have used any of our builds. Put on one zero, their energies agreed within 0.13 meV per atom in nine of ten, but about one magnetic run in fifty ended in another state."}}, "run_times": {"relaxation_and_ground_state": ["The learned potential PET-MAD, first guess at the structure, which DFT may not use (9 atoms): 11 s on 4 vCPUs (AMD EPYC).", "Our DFT code, r²SCAN+rVV10 single point, 2 runs (9 atoms): 18 s (108 k-points, light settings) and 32 s (30 k-points, spin-polarised) on 4 vCPUs (Intel Xeon).", "Our DFT code, r²SCAN+rVV10 single point, 9 runs (light settings): from 6 s (9 atoms, 120 k-points) to 63 s (18 atoms, 60 k-points, spin-polarised) on 16 vCPUs (Intel Xeon), summing to 3.4 min.", "Our DFT code, r²SCAN+rVV10 relaxation, 3 runs (9 atoms): from 33 s to 71 s (both of those: 108 k-points, spin-polarised, 7 steps) on 16 vCPUs, summing to 2.4 min.", "Our DFT code, r²SCAN+rVV10 single point with band energies (9 atoms, 120 k-points, bands at 218 k-points): 32 s on 16 vCPUs (Intel Xeon).", "Our DFT code, r²SCAN+rVV10 single point with density of states (9 atoms, 54 k-points, 432-point k-mesh for the density of states): 13 s on 16 vCPUs (Intel Xeon).", "Our DFT code, r²SCAN+rVV10+SOC single point with density of states (9 atoms, 54 k-points, 432-point k-mesh for the density of states): 58 s on 16 vCPUs (Intel Xeon).", "Together these used 2.1 vCPU-hours."]}}